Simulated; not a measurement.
{"formula": "Ba2Ca7", "space_group": "P-62m", "property": "electric field gradients and quadrupole couplings", "method": {"name": "r²SCAN", "program": "dft", "known_error": "In our tests on 74 crystals, 83 quadrupole couplings of various elements lay typically 10% from the measured ones, and within 25% four times in five, though small ones can be far off."}, "notes": ["The gradients are for atoms at rest. Vzz is the tensor's principal value of largest size. A coupling is the size of eQVzz/h, for the isotope's tabulated quadrupole moment Q (Stone, IAEA, INDC(NDS)-0833, 2021). A site's number counts its element's sites in the structure's order."], "caution": "Some of these results are doubtful; see the notes after them.", "values": {"sites": {"Ba": {"Vzz_1e21_V_per_m2": 7.04, "asymmetry": 0.0, "Vzz_axis": "along c (towards a neighbouring Ba)", "isotope": "137Ba", "quadrupole_coupling_size_MHz": 40.2, "highest_NQR_line_MHz": 20.1}, "Ca1": {"Vzz_1e21_V_per_m2": -0.48, "asymmetry": 0.0, "isotope": "43Ca", "quadrupole_coupling_size_MHz": 0.478, "highest_NQR_line_MHz": 0.103}, "Ca2": {"Vzz_1e21_V_per_m2": -0.46, "asymmetry": 0.41, "isotope": "43Ca", "quadrupole_coupling_size_MHz": 0.457, "highest_NQR_line_MHz": 0.096}, "Ca3": {"Vzz_1e21_V_per_m2": 0.39, "asymmetry": 0.33, "isotope": "43Ca", "quadrupole_coupling_size_MHz": 0.382, "highest_NQR_line_MHz": 0.081}}}, "structure": {"cell": {"a": 11.217, "c": 3.88}, "sites": [["Ba", "2c", "1/3", "2/3", 0], ["Ca", "1b", 0, 0, 0.5], ["Ca", "3f", 0.3072, 0, 0], ["Ca", "3g", 0.6584, 0, 0.5]], "relaxed_in": "r²SCAN", "starting_structure": "a calculated one from the Alexandria database"}, "ground_state": {"method": "r²SCAN", "program": "dft", "energy_above_hull_meV_per_atom": 52, "magnetic_order": "none"}, "notes_on_the_results": {"notes": ["At Ca1, Ca2 and Ca3, a coarser mesh of k-points may change the gradient by up to a quarter, or by 0.04 × 10²¹ V/m² where it is small.", "The remaining notes are on the crystal's structure and ground state.", "Another structure of this formula, one from Alexandria in space group P-31m, lies 18 meV per atom below the crystal."]}, "run_times": {"this_property": ["r²SCAN single point with electric field gradients (9 atoms, 1,344 k-points): 24 s on 16 vCPUs (Intel Xeon).", "r²SCAN single point with electric field gradients (9 atoms, 576 k-points): 72 s on 4 vCPUs (Intel Xeon).", "Together these used 11 vCPU-minutes."]}}